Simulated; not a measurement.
{"formula": "BaNiCuAs2", "space_group": "I-4m2", "property": "plasma frequency and Fermi velocity", "method": {"name": "r²SCAN", "program": "The DFT code and BoltzTraP2 26.3.1", "known_error": "In our tests on 28 metals, its plasma frequencies missed the measured ones by 13% in the median and were mostly too high, most of all in the magnets Fe and FeSn, at 1.7 and 2.6 times the measured."}, "notes": ["BoltzTraP2 interpolated the bands from 187 irreducible k-points. The sums over the Fermi surface are at 300 K, without spin–orbit coupling. The plasma frequency is Drude's, unscreened. All electrons are taken to have one mean free path λ, which isn't calculated. Correlations that make electrons heavier are left out."], "structure": {"cell": {"a": 4.147, "c": 11.888}, "sites": [["Ba", "2a", 0, 0, 0], ["Ni", "2c", 0, 0.5, 0.25], ["Cu", "2d", 0, 0.5, 0.75], ["As", "4e", 0, 0, 0.3498]], "relaxed_in": "r²SCAN", "starting_structure": "a calculated one from the Alexandria database"}, "values": {"plasma_frequency_eV": 4.21, "rms_fermi_velocity_1e5_m_per_s": 4.95, "resistivity_times_mean_free_path_1e-16_ohm_m2": 14.5, "lowest_plasma_frequency_eV": 2.77, "highest_plasma_frequency_eV": 4.77, "resistivity_times_mean_free_path_along_best_axis_1e-16_ohm_m2": 11.4, "resistivity_times_mean_free_path_along_worst_axis_1e-16_ohm_m2": 31.4}, "ground_state": {"method": "r²SCAN", "program": "dft", "energy_above_hull_meV_per_atom": 21, "magnetic_order": "none"}, "notes_on_the_results": {"notes": ["The plasma frequency is 4.77 eV in the ab plane and 2.77 along c, with a root mean square of 4.21. On their own k-mesh, these sums have 0.56 states per eV and atom at the Fermi level.", "The resistivity times λ is 11.4 × 10⁻¹⁶ Ω m² in the ab plane and 31.4 along c, with a harmonic mean of 14.5."]}, "run_times": {"this_property": ["r²SCAN single point with band energies, 3 runs (5 atoms, 512 k-points): from 18 s (bands at 87 k-points) to 37 s (bands at 320 k-points) on 4 vCPUs (AMD EPYC), summing to 80 s.", "BoltzTraP2, band interpolation and Boltzmann transport, 2 runs (5 atoms, 4 bands): 5 s (87 irreducible k-points) and 6 s (187 irreducible k-points) on 4 vCPUs (AMD EPYC).", "Together these used 6.1 vCPU-minutes."]}}